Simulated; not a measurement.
{"formula": "AlVO4", "space_group": "I-4", "property": "point defect", "of": {"defect": "interstitial O"}, "method": {"name": "r²SCAN supercell at one k-point, searched from several starting structures in PBEsol, corrected for its size, and set against HSE06's band edges", "program": "VASP 6.6.1, with our DFT code for the band edges and the permittivity, and pydefect 0.10.1 for the correction"}, "notes": ["Charges from +2 to −2 were calculated, in a supercell of 48 atoms whose images lie 11.1 Å apart. There, at one mean-value k-point, away from Γ, VASP relaxed 16 defect structures with PBEsol, and then, with r²SCAN, the best at each charge that the defect held. A relaxation stops, often at its first step in the second functional, once it is predicted to gain under 4 meV more in the first or 8 meV in the second, and that gain is counted. One that runs out of steps may have up to 50 meV left. The size correction (after Kumagai and Oba) uses a static permittivity of 4.4 to 4.5 by axis.", "Each charge's spin was chosen at a k-point that splits degenerate levels, and in PBEsol unless another came close there, so a higher one may be the true one. Only its likeliest places were calculated, so a lower one may have been missed. Only the nearest neighbours are listed, so longer bonds may be left out.", "The remaining notes are on the crystal's structure and ground state.", "In our tests on thirteen oxides of pentavalent V, the gap in r²SCAN was from 13% narrower than the measured one to 30% wider, and more often wider."], "caution": "Some of these results are doubtful; see the notes after them.", "values": {"stable_charges": null, "transition_levels": null, "formation_energy_with_fermi_level_at_valence_band_top_eV": null, "formation_energy_with_fermi_level_in_mid_gap_eV": null}, "structure": {"cell": {"a": 5.547, "c": 7.937}, "sites": [["Al", "2a", 0, 0, 0], ["V", "2c", 0, 0.5, 0.25], ["O", "8g", 0.0438, 0.2536, 0.1267]], "relaxed_in": "r²SCAN", "starting_structure": "a calculated one from the Open Quantum Materials Database"}, "ground_state": {"method": "r²SCAN", "program": "our DFT code", "energy_above_hull_meV_per_atom": 40, "magnetic_order": "none"}, "notes_on_the_results": {"notes": ["The band edges are HSE06's, by our DFT code, 5.0 eV apart. Aligned by the mean electrostatic potential, HSE06's valence-band top lies 0.74 eV below r²SCAN's, and its conduction-band bottom 0.50 eV above r²SCAN's, whose gap is 3.78 eV with the supercell's settings. Unless it is said below, a deep level stays put while those edges move, so its depth changes by that edge's shift.", "The defect's levels aren't settled, since at a charge of +2, +1 and −2 the whole cell rearranged. Started from the same rearrangement, the perfect supercell gains nothing that matters in PBEsol, so the rearrangement is the defect's own, and reaches too far for this cell.", "The study goes on without counting those runs of the defect, so none of the numbers below is settled. That leaves no calculated state at a charge of +2, +1 and −2, though one there may be stable. It may lie far lower, so any formation energy below may be far too high, and any charge beyond those that were calculated is a guess. As the Fermi level rises through the gap, the defect's charge goes from 0 to −1. (0/−1) lies 4.65 eV above the valence-band top and 0.37 eV below the conduction-band bottom. But one of the defect's orbitals is on the border between those that move with their band edge and those that don't, which leaves its acceptor level (between 4.65 and 5.02 eV above the valence-band top) and its deepest level (between 0.00 and 0.37 eV from the nearer band edge) unsettled.", "At a charge of −1, with one unpaired electron and 50% of the atoms' spin on one V, it has 1 O at 1.49 Å. At a charge of 0, it has 1 O at 1.50 Å and 1 V at 1.83 Å.", "Formation energy, not settled: 2.43 eV with the Fermi level in mid-gap (2.43 eV at the valence-band top and 2.06 eV at the conduction-band bottom), under the conditions of growth that favour the defect most, with a chemical potential, counted from the element at 0 K, of −1.10 eV for O, in equilibrium with O₂ gas at 1000 K and 1 bar. Under the conditions that favour it least, it costs 0.30 eV more. These energies put the crystal 6 meV per atom above its competing phases of other formulas, which is within the functional's error, so it is taken as level with them, which narrows the chemical potentials' range or fixes them.", "At a charge of −1 the defect can capture a hole from the valence-band top, which frees 4.65 eV. Its luminescence isn't settled, since its level (0/−1) turns on whether one of its orbitals moves with a band edge, which is in doubt, so these numbers are only for information. The atoms then move, by 0.9 amu^½ Å in mass-weighted distance, and give 0.44 eV to phonons, so the emission peaks at 4.21 eV. Of that relaxation, 0.26 eV is the correction for the cell's size, mostly for the ions' polarisation beyond it. The motion and its forces are only those within the cell. By the forces that set off that motion, the phonons' mean energy is 114 meV, and so the Huang–Rhys factor is 3.8. That makes the band 0.52 eV wide at half its height in the cold, and 0.53 eV at 300 K. The two states' parabolas cross 10.2 eV up, which is the classical barrier to capture without light. Any error in HSE06's gap passes into these energies.", "At a charge of +2, +1, 0 and −2 at least one starting structure didn't settle, or rearranged the whole cell, and is left out.", "These further numbers aren't settled. States at a charge of +2, +1 and −2 aren't counted, since the whole cell rearranged. If they are counted, then by r²SCAN's own states, at +2, +1, 0, −1 and −2, (+1/0) lies 0.99 eV above the valence-band top, (0/−2) lies 1.57 eV below the conduction-band bottom and the uncounted state at a charge of +2 misses being stable by 0.29 eV.", "The remaining notes are on the crystal's structure and ground state.", "The crystal's relaxation moved far from the starting structure.", "The crystal lies 40 meV per atom above another structure of this formula, one from the Materials Project in space group P-1."], "on_the_method": {"known_error": "This sort of defect wasn't checked systematically, but donors' levels deeper than 0.1 eV were 0.4 eV from measured ones on average, and anion vacancies' 0.6 eV; formation energies were 0.5 eV off for Schottky and Frenkel pairs, nearly all in halides, and a like calculation of neutral oxygen vacancies was 0.8 eV off."}}, "run_times": {"this_property": ["Our DFT code, r²SCAN single point (6 atoms, 4×4×4 k-mesh): 5 s on 4 vCPUs (AMD EPYC).", "Our DFT code, HSE06 single point with band energies (6 atoms, 4×4×4 k-mesh, bands at 1 k-point): 13 s on 16 vCPUs (AMD EPYC).", "Our DFT code, r²SCAN single point with band energies (6 atoms, 6×6×6 k-mesh, bands at 4 k-points): 6 s on 4 vCPUs (AMD EPYC).", "Our DFT code, r²SCAN DFPT Γ-point phonons, permittivity and Born charges with their ground state (6 atoms, 4×4×4 k-mesh, further k-points of its own for the field's response): 20 s on 4 vCPUs (AMD EPYC).", "pydefect, finite-size charge corrections, 14 runs: 2 to 3 s each on 4 vCPUs (AMD EPYC), summing to 30 s.", "Its runs, timed or not, include those on the perfect crystal, and any on an element, but not those behind its hull of competing phases."]}}